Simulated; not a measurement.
{"formula": "MgAl2S4", "space_group": "Pnma", "property": "point defect", "of": {"defect": "F on S's site", "site": ["S", "8d", 0.158, 0.5048, 0.2396]}, "method": {"name": "r²SCAN supercell at one k-point, searched from several starting structures in PBEsol, corrected for its size, and set against HSE06's band edges", "program": "VASP 6.6.1, with our DFT code for the band edges and the permittivity, and pydefect 0.10.1 for the correction", "known_error": "Twenty donors' levels were 0.15 eV from measured ones on average, but the seven deeper than 0.1 eV were 0.4 off and the worst 1.4; formation energies were 0.5 eV off for Schottky and Frenkel pairs, nearly all in halides, and a like calculation of neutral oxygen vacancies was 0.8 eV off."}, "notes": ["The remaining notes are on the crystal's structure and ground state.", "The gap in r²SCAN is typically 20 to 30% too narrow, by our tests."], "caution": "Some of these results are doubtful; see the notes after them.", "values": {"host_band_gap_eV": 4.06, "stable_charges": null, "transition_levels": [{"charges": "+1/0", "above_valence_band_eV": null, "below_conduction_band_eV": null}, {"charges": "0/-1", "above_valence_band_eV": null, "below_conduction_band_eV": null}], "formation_energy_with_fermi_level_at_valence_band_top_eV": {"+1": -1.58, "0": null, "-1": 5.72}, "formation_energy_with_fermi_level_in_mid_gap_eV": 0.45, "growth_for_these_energies": {"favours_the_defect": "most", "chemical_potentials_from_elements_at_0_K_eV": {"F": -5.16, "S": -2.15}, "in_equilibrium_with": ["elemental Al", "solid AlF₃ from the Materials Project", "solid MgS from the Materials Project"]}, "unpaired_electrons": {"+1": 0, "0": 1, "-1": 0}}, "structure": {"cell": {"a": 12.549, "b": 7.234, "c": 5.925}, "sites": [["Mg", "4c", 0.2347, 0.25, 0.4979], ["Al", "4a", 0, 0, 0], ["Al", "4c", 0.4149, 0.25, 0.91], ["S", "4c", 0.0739, 0.25, 0.7711], ["S", "4c", 0.4158, 0.25, 0.2868], ["S", "8d", 0.158, 0.5048, 0.2396]], "relaxed_in": "r²SCAN", "starting_structure": "a measured one from the Crystallography Open Database"}, "ground_state": {"method": "r²SCAN", "program": "our DFT code", "energy_above_hull_meV_per_atom": 0, "magnetic_order": "none"}, "notes_on_the_results": {"notes": ["Charges from +1 to −1 were calculated, in a supercell of 112 atoms whose images lie 13.9 Å apart. There, at one mean-value k-point, away from Γ, VASP relaxed 13 defect structures with PBEsol, and then, with r²SCAN, the best at each charge that the defect held. A relaxation stops, often at its first step in the second functional, once it is predicted to gain under 4 meV more in the first or 8 meV in the second, and that gain is counted. One that runs out of steps may have up to 50 meV left. The size correction (after Kumagai and Oba) uses a static permittivity of 9.3 to 10.1 by axis. Of three sites it is on the one that is lowest at a charge of +1, by 0.21 and 0.25 eV in PBEsol. Its other charges were started only there, and on another site its levels may differ.", "Aligned by the mean electrostatic potential, HSE06's valence-band top lies 0.44 eV below r²SCAN's, and its conduction-band bottom 0.09 eV above r²SCAN's, whose gap is 3.53 eV with the supercell's settings. Unless it is said below, a deep level stays put while those edges move, so its depth changes by that edge's shift.", "The charges' crossing (+1/−1) lies 3.65 eV above the valence-band top.", "At a charge of +1, it has 1 Al at 1.75 Å and 1 Mg at 2.27 Å, where S had 2 Al at 2.24 to 2.44 Å and 2 Mg at 2.58 to 2.65 Å (of which 1 Mg is now 3.16 Å away and 1 Al is now 3.25 Å away), and lies 0.6 Å off the site. At a charge of −1, it has 2 Mg at 2.06 to 2.18 Å and 1 Al at 2.07 Å, where S had 2 Al at 2.24 to 2.44 Å and 2 Mg at 2.58 to 2.65 Å (of which 1 Al is now 3.37 Å away), and lies 1.0 Å off the site. At a charge of 0 the defect has the localised electron. 29% of its orbital is on one Al, with 45% in all on four S and 7% on one F nearby. The Al's 5 bonds to S, of 2.27 to 2.43 Å, lengthen by between 0.05 and 0.10 Å. The Al moves 0.27 Å relative to those neighbours.", "The following capture's numbers are only for information, and aren't settled, since the energy of one of its two charges isn't. At a charge of 0 the defect can capture a hole from the valence-band top, which frees 3.29 eV. The atoms then move, by 3.2 amu^½ Å in mass-weighted distance, and give 1.22 eV to phonons, so the emission peaks at 2.07 eV. Of that relaxation, 0.16 eV is the correction for the cell's size, mostly for the ions' polarisation beyond it. The motion and its forces are only those within the cell. By the forces that set off that motion, the phonons' mean energy is 40 meV, and so the Huang–Rhys factor is 31. That makes the band 0.52 eV wide at half its height in the cold, and 0.64 eV at 300 K. The two states' parabolas cross 0.88 eV up, which is the classical barrier to capture without light. Any error in HSE06's gap passes into these energies.", "At a charge of 0 the electron is loosely trapped. In our tests such ones came out up to 1.1 eV deeper than in HSE06, so that charge's energy and levels aren't settled.", "These numbers aren't settled, and are only for information. The charges that came out stable are +1, 0 and −1. With the Fermi level at the valence-band top, the formation energy came out at 1.71 eV at a charge of 0. A localised carrier's energy is from an orbital of the distorted cell without it, and moves with its band edge from r²SCAN to HSE06. Counted from the valence-band top, the runs put the level (+1/0) at 3.29 eV and the level (0/−1) at 4.02 eV.", "F₂ is taken as no richer than at 1000 K and 1 bar, and all else is at 0 K. With the Fermi level less than 1.58 eV above the valence-band top its energy is below zero, so it would form until it had pushed the Fermi level back.", "Only the nearest neighbours are listed, so longer bonds may be left out. HSE06 often makes so wide a gap too narrow, by a few tenths of an eV or, in the widest, by over 2 eV, so levels may lie further from one edge or both than is given, and one just inside the true gap may be missed. The edges' error also passes into the formation energies of charged states, and of those with a shallow or localised carrier.", "The remaining notes are on the crystal's structure and ground state.", "Only estimates put some other structures of this formula higher, so one may still be lower. They rest on stored DFT results in ABINIT's r²SCAN, shifted by a fit to the scale of our DFT code's r²SCAN. Only the shift depends on structures that a learned potential relaxed."]}, "run_times": {"this_property": ["Our DFT code, r²SCAN single point (28 atoms, 16 k-points): 13 s on 4 vCPUs (AMD EPYC).", "Our DFT code, HSE06 single point with band energies (28 atoms, 18 k-points, bands at 4 k-points): 3.2 min on 16 vCPUs (AMD EPYC).", "Our DFT code, r²SCAN single point with band energies (28 atoms, 40 k-points, bands at 4 k-points): 18 s on 4 vCPUs (AMD EPYC).", "Our DFT code, r²SCAN DFPT Γ-point phonons, permittivity and Born charges with their ground state (28 atoms, 16 k-points, further k-points of its own for the field's response): 67 s on 16 vCPUs (AMD EPYC).", "pydefect, finite-size charge corrections, 15 runs: 2 to 4 s each on 4 vCPUs, summing to 41 s.", "Its runs, timed or not, include those on the perfect crystal, and any on an element, but not those behind its hull of competing phases."]}}